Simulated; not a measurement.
{"material": "amorphous SiO₂/largely crystalline HfO₂ with an oxide layer of 75% Ac and 25% Mg", "family": "dipole layers between amorphous silica and largely crystalline hafnia", "design": {"dopant": "Mg", "codopant": "Ac", "share": 75}, "added_cations_1e14_per_cm2": {"Ac": 5.44, "Mg": 1.81}, "method": "Learned potentials made this structure. NEP89 quenched the two films, and PET-MAD relaxed them, and then, with every mass set to 25 u, melted the middle of the stack at 5000 K, held it at 3200 K for 4.5 ps, cooled it to 1400 K in 9 ps and then to 100 K, and relaxed it. r²SCAN at 500 eV (PAW, Γ point, dipole correction) then relaxed it for up to 12 steps, towards 0.12 eV/Å. Atoms tagged 0 stayed where the potentials put them, and those tagged 2 moved as one body. The undoped stacks' and crystalline oxides' values were calculated beforehand in the DFT code, with the same PAW files. A threshold shift is the vacuum step of a blank, which is the same stack with a layer of HfO₂, less this stack's.", "check_against_measurements": "This method missed its check: for six elements, differences between mean shifts were 0.32 V off, where 0.25 was allowed and predicting no change gives 0.44. That supports a large change's direction, and not its size. The other quantities are unchecked. No measured shift was compared for Ac.", "limits": "There is no silicon channel, gate metal or fixed charge, and the layer was put at the interface by hand. The potentials have no explicit long-range electrostatics. PET-MAD's energies favour large dipoles more than r²SCAN's do, so it probably exaggerates differences between layers. The slab's free faces can set its gap. The melt's height is fixed by an assumed volume for each oxide, which the added thickness mostly repeats.", "note": "This is one small glass. Its step scatters from glass to glass by 0.6 to 1.2 V, depending on the layer, so only the mean of many is a prediction. A state's shares are as the DFT code divides it among the atoms, and another division would give other shares.", "zero_of_the_shifts": "The blank only adds HfO₂ to HfO₂, which should shift nothing, yet its vacuum step lies 0.26 ± 0.05 V from that of the stack with no layer, for an unknown cause. So the zero of these shifts is unsure by about that much, and those from the blank were mostly more negative than the measured ones.", "threshold_shift_of_all_cells_V": {"mean": -0.437, "standard_error": 0.076, "cells": 127, "mean_from_the_stack_with_no_layer": -0.168}, "r2SCAN": {"vacuum_step_hafnia_less_silica_eV": -2.126, "slab_gap_eV": 3.611, "highest_filled_state_shares": {"Si": 0.01, "O": 0.94, "Hf": 0.03, "Ac": 0.02, "Mg": 0.0}, "lowest_empty_state_shares": {"Si": 0.0, "O": 0.41, "Hf": 0.58, "Ac": 0.0, "Mg": 0.0}, "threshold_shift_V": 0.646, "largest_force_left_eV_per_angstrom": 0.057, "dopants": {"Ac": {"effective_coordination_number": 5.65, "oxygen_bond_angstrom": 2.541, "share_of_its_oxygens_on_Si": 0.4, "share_of_its_oxygens_on_Hf": 0.63}, "Mg": {"effective_coordination_number": 4.36, "oxygen_bond_angstrom": 2.013, "share_of_its_oxygens_on_Si": 0.62, "share_of_its_oxygens_on_Hf": 0.5}}, "Si_O_Si_bridges": 42, "oxygens_on_one_Si": 12, "O_O_bonds": 0}, "structure_from_the_learned_potentials": {"cell_angstrom": [10.5, 10.5, 29.0], "elements": "Si O Si O O O O O O Si O O Si O O O Si O O O Si O O O Si O O O O O Si O Si Si Si Si Si Si O O O O O Si Si O O O Si O O Si O Si Si O O Si O Si O O O O Si O O O O O Si O O Hf O O O O O O O O Hf Hf O Hf O O Hf O O O O O O O O O Hf Hf Hf Hf Hf Hf Hf O Hf O O O O O Hf Hf Hf Hf O O O Hf O O O Hf O O O Hf O O O O O Hf Hf O O O O Hf O Hf O O O Ac Ac O O O Ac O O Ac O O O Mg Ac O Mg Ac O", "tags": "0010100110000100011111110000010100001110001101101101011001100100011011102112212211121121212121122212121112211112112122112222112222121221121212211111111111111111111", "positions_angstrom": [[4.132, 8.754, 5.758], [2.688, 8.373, 5.056], [10.064, 9.574, 12.227], [7.721, 10.191, 6.119], [8.552, 9.836, 12.669], [3.812, 10.216, 6.366], [1.936, 1.716, 5.876], [3.062, 0.32, 13.036], [4.405, 6.564, 12.563], [5.612, 3.394, 6.47], [0.353, 2.418, 7.966], [10.269, 0.332, 6.472], [8.254, 7.881, 8.294], [9.588, 2.624, 10.179], [8.756, 3.938, 7.728], [3.432, 5.638, 8.176], [9.342, 2.672, 8.56], [1.702, 2.228, 10.348], [2.195, 7.675, 11.994], [6.304, 2.817, 10.721], [3.757, 7.662, 11.5], [5.889, 5.32, 9.953], [7.289, 2.493, 13.278], [1.287, 6.484, 9.804], [0.407, 1.832, 6.428], [3.043, 1.366, 8.146], [9.001, 9.326, 8.276], [4.945, 4.82, 6.047], [0.233, 7.231, 5.378], [10.293, 8.313, 11.172], [9.237, 6.753, 5.816], [3.62, 7.519, 9.878], [8.638, 3.799, 6.102], [2.546, 6.866, 8.801], [3.883, 5.871, 6.621], [1.753, 7.31, 5.904], [0.808, 7.058, 11.254], [6.004, 2.441, 12.302], [3.822, 0.759, 10.515], [9.83, 2.774, 5.601], [2.514, 5.866, 5.726], [5.71, 3.415, 8.074], [0.438, 2.902, 12.468], [2.973, 10.224, 14.566], [7.04, 8.724, 5.9], [4.719, 3.242, 12.816], [0.417, 9.2, 13.577], [8.46, 1.379, 8.082], [5.498, 3.765, 9.648], [0.109, 0.424, 11.452], [4.424, 7.41, 6.646], [7.179, 6.14, 10.612], [5.634, 8.903, 5.096], [5.972, 6.804, 13.278], [0.302, 1.994, 11.128], [9.16, 6.843, 7.439], [8.917, 5.226, 5.388], [3.117, 1.935, 9.654], [7.813, 7.289, 9.676], [3.354, 1.25, 6.577], [6.888, 8.104, 7.422], [8.279, 5.085, 11.001], [7.098, 3.296, 5.805], [4.581, 2.198, 6.066], [8.854, 0.055, 7.232], [1.924, 0.541, 15.498], [5.63, 0.798, 12.409], [1.863, 7.658, 7.523], [6.754, 7.069, 11.882], [3.92, 3.344, 9.871], [4.232, 0.12, 11.918], [8.114, 7.74, 5.153], [9.068, 1.597, 23.89], [6.957, 1.216, 18.413], [7.888, 1.659, 20.306], [6.259, 1.594, 23.94], [9.069, 5.099, 23.887], [2.493, 8.668, 20.289], [1.329, 3.346, 22.128], [3.824, 8.595, 23.891], [8.951, 4.324, 15.499], [7.775, 8.227, 20.217], [3.352, 6.787, 19.743], [10.363, 10.344, 23.516], [2.383, 1.688, 20.27], [4.72, 3.362, 19.868], [3.819, 1.602, 23.886], [7.827, 5.313, 20.322], [7.696, 1.596, 22.417], [9.044, 9.15, 15.9], [3.86, 6.845, 21.931], [3.142, 3.148, 15.493], [9.075, 8.597, 23.89], [2.832, 8.625, 14.745], [6.076, 6.568, 17.511], [3.816, 5.099, 23.891], [6.258, 5.095, 23.941], [3.854, 3.352, 21.931], [9.827, 2.93, 16.466], [5.113, 6.846, 23.516], [8.45, 8.848, 17.702], [2.448, 5.097, 22.415], [8.624, 3.455, 19.736], [2.671, 4.96, 16.447], [6.534, 6.772, 19.406], [6.579, 3.346, 22.127], [10.366, 6.846, 23.512], [5.256, 1.206, 19.678], [8.342, 2.807, 17.744], [8.815, 0.194, 18.347], [2.458, 5.006, 20.314], [9.105, 3.345, 21.933], [1.472, 3.475, 19.326], [3.758, 1.585, 16.637], [7.696, 5.096, 22.416], [4.019, 10.103, 19.756], [9.108, 10.344, 21.932], [1.009, 5.096, 23.938], [8.38, 6.758, 18.238], [9.538, 6.743, 19.84], [1.009, 1.595, 23.944], [6.265, 8.597, 23.942], [6.582, 10.345, 22.124], [5.108, 3.346, 23.514], [4.383, 5.605, 15.758], [6.487, 3.414, 19.071], [6.584, 6.847, 22.13], [5.116, 10.344, 23.515], [1.332, 10.346, 22.128], [3.859, 10.343, 21.933], [4.898, 8.235, 19.423], [9.109, 6.847, 21.93], [1.072, 3.699, 17.316], [2.451, 8.597, 22.416], [2.445, 1.596, 22.417], [4.976, 5.468, 19.874], [2.812, 6.503, 17.87], [1.335, 6.848, 22.122], [4.42, 0.14, 15.287], [10.359, 3.345, 23.517], [1.743, 5.654, 14.865], [7.701, 8.596, 22.418], [1.016, 8.594, 23.939], [10.259, 8.37, 18.944], [10.361, 2.346, 19.388], [4.639, 8.096, 16.413], [2.619, 4.043, 13.149], [4.518, 9.048, 11.775], [9.51, 1.407, 15.32], [6.644, 5.509, 13.974], [7.28, 10.47, 14.4], [0.442, 5.99, 12.398], [10.332, 4.888, 19.602], [8.978, 4.358, 13.012], [5.716, 1.953, 16.85], [3.478, 3.291, 18.286], [6.595, 9.764, 17.534], [1.47, 7.462, 13.924], [0.137, 0.04, 19.862], [5.97, 8.079, 14.295], [0.065, 10.278, 15.197], [6.476, 4.524, 16.178], [3.33, 0.056, 17.989]]}, "structure_after_r2SCAN": {"cell_angstrom": [10.5, 10.5, 29.0], "elements": "Si O Si O O O O O O Si O O Si O O O Si O O O Si O O O Si O O O O O Si O Si Si Si Si Si Si O O O O O Si Si O O O Si O O Si O Si Si O O Si O Si O O O O Si O O O O O Si O O Hf O O O O O O O O Hf Hf O Hf O O Hf O O O O O O O O O Hf Hf Hf Hf Hf Hf Hf O Hf O O O O O Hf Hf Hf Hf O O O Hf O O O Hf O O O Hf O O O O O Hf Hf O O O O Hf O Hf O O O Ac Ac O O O Ac O O Ac O O O Mg Ac O Mg Ac O", "tags": "0010100110000100011111110000010100001110001101101101011001100100011011102112212211121121212121122212121112211112112122112222112222121221121212211111111111111111111", "positions_angstrom": [[4.132, 8.754, 5.758], [2.688, 8.373, 5.056], [9.883, 9.602, 12.043], [7.721, 10.191, 6.119], [8.36, 9.868, 12.434], [3.812, 10.216, 6.366], [1.936, 1.716, 5.876], [2.812, 0.281, 12.871], [4.254, 6.553, 12.451], [5.612, 3.394, 6.47], [0.353, 2.418, 7.966], [10.269, 0.332, 6.472], [8.254, 7.881, 8.294], [9.55, 2.669, 10.165], [8.756, 3.938, 7.728], [3.432, 5.638, 8.176], [9.342, 2.672, 8.56], [1.66, 2.286, 10.36], [2.068, 7.743, 11.878], [6.212, 2.812, 10.704], [3.639, 7.711, 11.451], [5.798, 5.337, 9.91], [7.126, 2.51, 13.288], [1.269, 6.449, 9.75], [0.407, 1.832, 6.428], [3.043, 1.366, 8.146], [9.001, 9.326, 8.276], [4.945, 4.82, 6.047], [0.233, 7.231, 5.378], [10.197, 8.384, 10.951], [9.237, 6.753, 5.816], [3.589, 7.581, 9.83], [8.638, 3.799, 6.102], [2.546, 6.866, 8.801], [3.883, 5.871, 6.621], [1.753, 7.31, 5.904], [0.694, 7.127, 11.118], [5.874, 2.472, 12.28], [3.75, 0.762, 10.446], [9.83, 2.774, 5.601], [2.514, 5.866, 5.726], [5.71, 3.415, 8.074], [0.356, 2.919, 12.46], [2.679, 10.163, 14.382], [7.04, 8.724, 5.9], [4.601, 3.295, 12.773], [0.177, 9.179, 13.41], [8.46, 1.379, 8.082], [5.44, 3.777, 9.63], [0.019, 0.458, 11.36], [4.424, 7.41, 6.646], [7.093, 6.142, 10.579], [5.634, 8.903, 5.096], [5.821, 6.801, 13.157], [0.241, 2.03, 11.119], [9.16, 6.843, 7.439], [8.917, 5.226, 5.388], [3.056, 1.968, 9.636], [7.814, 7.246, 9.652], [3.354, 1.25, 6.577], [6.888, 8.104, 7.422], [8.135, 5.055, 11.023], [7.098, 3.296, 5.805], [4.581, 2.198, 6.066], [8.854, 0.055, 7.232], [1.636, 0.507, 15.306], [5.438, 0.845, 12.396], [1.863, 7.658, 7.523], [6.596, 7.129, 11.775], [3.852, 3.38, 9.836], [4.078, 0.133, 11.864], [8.114, 7.74, 5.153], [8.594, 1.572, 23.661], [6.519, 1.117, 18.182], [7.484, 1.628, 20.095], [5.785, 1.57, 23.712], [8.595, 5.075, 23.659], [2.066, 8.634, 20.073], [0.855, 3.321, 21.9], [3.351, 8.571, 23.662], [8.635, 4.243, 15.526], [7.324, 8.168, 20.017], [2.911, 6.747, 19.497], [9.89, 10.319, 23.288], [1.828, 1.677, 20.067], [4.321, 3.325, 19.677], [3.346, 1.577, 23.657], [7.367, 5.272, 20.104], [7.223, 1.572, 22.189], [8.807, 9.098, 15.707], [3.386, 6.82, 21.703], [2.877, 3.134, 15.326], [8.601, 8.573, 23.662], [2.517, 8.572, 14.578], [5.614, 6.324, 17.337], [3.342, 5.075, 23.663], [5.784, 5.07, 23.713], [3.38, 3.328, 21.703], [9.474, 2.816, 16.474], [4.64, 6.822, 23.288], [8.097, 8.79, 17.453], [1.974, 5.073, 22.187], [8.142, 3.412, 19.459], [2.315, 4.952, 16.194], [6.074, 6.699, 19.173], [6.106, 3.322, 21.899], [9.892, 6.822, 23.284], [4.832, 1.144, 19.511], [7.779, 2.686, 17.512], [8.385, 0.128, 18.14], [1.946, 5.03, 20.09], [8.632, 3.32, 21.705], [1.053, 3.458, 19.073], [3.347, 1.525, 16.416], [7.222, 5.072, 22.188], [3.601, 10.034, 19.527], [8.634, 10.32, 21.704], [0.536, 5.072, 23.71], [7.932, 6.75, 18.012], [9.071, 6.701, 19.61], [0.535, 1.571, 23.716], [5.792, 8.573, 23.714], [6.109, 10.321, 21.896], [4.635, 3.322, 23.286], [3.98, 5.6, 15.381], [6.055, 3.401, 18.889], [6.11, 6.823, 21.902], [4.642, 10.32, 23.287], [0.859, 10.322, 21.9], [3.385, 10.318, 21.705], [4.47, 8.18, 19.166], [8.635, 6.823, 21.702], [0.767, 3.713, 17.087], [1.978, 8.573, 22.188], [1.971, 1.572, 22.189], [4.515, 5.426, 19.732], [2.457, 6.47, 17.625], [0.861, 6.824, 21.894], [4.103, 0.071, 15.127], [9.886, 3.32, 23.288], [1.3, 5.624, 14.694], [7.227, 8.572, 22.19], [0.542, 8.57, 23.711], [9.856, 8.31, 18.76], [9.904, 2.338, 18.825], [4.317, 8.014, 16.21], [2.507, 4.205, 12.907], [4.423, 9.071, 11.763], [9.258, 1.361, 15.244], [6.514, 5.507, 13.809], [7.053, 10.436, 14.23], [0.275, 6.098, 12.27], [9.844, 4.821, 19.378], [8.894, 4.396, 13.06], [5.31, 1.847, 16.674], [3.078, 3.227, 18.141], [6.232, 9.655, 17.262], [1.128, 7.425, 13.776], [-0.28, 0.036, 19.615], [5.783, 8.057, 14.186], [-0.198, 10.252, 15.008], [6.062, 4.324, 15.882], [2.875, 0.028, 17.819]]}, "run_times": ["melt and quench of 2 cells with the learned potential PET-MAD, 64 runs (163 atoms): 2,132 to 4,833 s each on 4 vCPUs (AMD EPYC, Intel Xeon).", "r²SCAN relaxation, 127 runs (163 atoms): 269 to 2,180 s each on 16 vCPUs (AMD EPYC, Intel Xeon).", "HSE06 single point, 4 runs (163 atoms): 701 to 1,604 s each on 16 vCPUs (AMD EPYC, Intel Xeon)."]}